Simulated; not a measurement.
{"material": "I4₁md NbAs(001) on Fm-3m Ir(100)", "family": "joints between two conductors", "design": {"substrate": "Ir", "film": "NbAs", "fit": 1}, "method": "One abrupt interface between two stoichiometric slabs in vacuum, at 0 K, with the film strained to the substrate. Indices are on the axes of each space group's standard setting. Each crystal was relaxed beforehand in r²SCAN+rVV10 in VASP. The learned potential PET-MAD ranked its faces and endings, and with D3 chose the arrangement, and but for magnetic metals and some other magnets set the film's thinning and inner displacements and each slab's far face, which DFT holds as they are. On earlier builds of our DFT code (PAW, 480 eV, dipole correction), r²SCAN+rVV10 first relaxed up to 6 Å on each side of the interface, and the same atoms of each slab alone, for up to three pairs of endings. The reported pair is the one that then had the highest work of separation less the cost of its two cuts, which is the potential's. The (001) of NbAs is cut with its metal outermost. Wherever its bare slab's outer plane isn't yet wholly of As, the method starts that slab again with its outer bilayer slid and turned over, so that each Nb lies over an atom of As in the next bilayer, and each As over one of Nb. The film is then joined to the substrate again. PET-MAD, with D3, tries 48 placings of the two relaxed slabs as rigid bodies, and r²SCAN+rVV10 relaxes the best. That cell ends 0.67 J/m² above the first, so the first is reported. In the reported joined cell, NbAs's outer plane is still wholly of Nb. The other bare slab is the search's own, and may not be its lowest.", "check_against_measurements": {"summary": "The works were compared with published values for 30 pairs. The 6 pairs of solid elements, whose values rest on estimated surface energies, were 0.27 J/m² off (root mean square), but the 24 of a metal on a carbide, nitride or boride, mostly measured as liquid drops and then raised by 28% (the median by which the solid metals' calculated surface energies exceed their liquids' measured surface tensions), were 1.3 J/m² too high on average, and their differences hardly beat predicting none (1.15 against 1.26 J/m²). The work functions of 41 faces, nearly all of elements, were 0.31 eV off, and 0.11 eV too low on average. Works between other compounds, and the distance, are unchecked. About a fifth of the library was added after this comparison: most of its magnets, ordered alloys and semimetals, every crystal of over 24 atoms, and those with Pr, Nd or a noble gas.", "properties": {"work of separation": {"bar": "missed, with an error in a change of 1.18 J/m², against a bar of 0.45 and 1.44 for predicting no change", "least_change_taken_as_resolved": "1.45 J/m²"}, "contact potential": {"bar": "missed, with an error in a change of 0.41 eV, against a bar of 0.30 and 0.82 for predicting no change", "least_change_taken_as_resolved": "0.45 eV"}}}, "warnings": ["Nothing tests how far the two crystals would react in time, or whether this interface could be grown. Other faces, endings or oxygen contents can give very different values."], "caution": "Some of these results are doubtful; see the notes after them.", "substrate": {"formula": "Ir", "space_group": "Fm-3m", "lattice_lengths_A": [3.833, 3.833, 3.833], "face": "(100)", "cells_in_the_ending": 1, "outer_planes_before_relaxing": "Ir, Ir at 1.9 Å", "bare_work_function_eV": 5.71}, "film": {"formula": "NbAs", "space_group": "I4_1md", "lattice_lengths_A": [3.454, 3.454, 11.718], "face": "(001)", "cells_in_the_ending": 1, "outer_planes_before_relaxing": "Nb, As at 1.0 Å, Nb at 2.9 Å", "on_the_relaxed_bare_face": "each element's outermost atom lies at a depth of 0.0 Å for As and 1.0 Å for Nb", "note": "The lattice lengths are the unstrained crystal's, and the bare levels the strained film's.", "bare_work_function_eV": 4.41}, "fit": "5 cells of NbAs(001) on 8 of Ir(100), with [120] along [001], in 58.8 Å² and 96 atoms; the film is strained by −0.7% and −0.7% in the plane and +0.9% along its normal", "values": {"work_of_separation_J_per_m2": 3.9, "shortest_distance_across_A": 2.45, "contact_potential_eV": -1.3}, "standard_errors": {}, "definitions": {"work_of_separation_J_per_m2": "The energy to part the interface into two relaxed slabs, with the film still strained.", "shortest_distance_across_A": "The shortest distance between an atom of the substrate and one of the film.", "contact_potential_eV": "The film's work function less the substrate's, on the bare faces that join."}, "search": ["the learned potential PET-MAD, with D3's dispersion, relaxed 32 placings, and has a work of separation of 5.83 J/m² for this one, against its own bare slabs", "NbAs ends, before relaxing and in one cell of its face, in Nb, As at 1.0 Å, Nb at 2.9 Å"], "other_endings": [], "bonding": "shortest distance across 2.45 Å (Nb–Ir, the film's atom first); contacts within 1.17 times their covalent radii and 0.7 Å of both atoms' shortest: Nb–Ir 23.8 per nm² at 2.45–3.19 Å", "structure": {"cell_A": [[5.42, 5.42, 0.0], [-5.42, 5.42, 0.0], [0.0, 0.0, 38.4]], "symbols": "Ir Ir Ir Ir Ir Ir Ir Ir Ir Ir Ir Ir Ir Ir Ir Ir Ir Ir Ir Ir Ir Ir Ir Ir Ir Ir Ir Ir Ir Ir Ir Ir Ir Ir Ir Ir Ir Ir Ir Ir Ir Ir Ir Ir Ir Ir Ir Ir Ir Ir Ir Ir Ir Ir Ir Ir As Nb As Nb As Nb As Nb As Nb As Nb As Nb As Nb As Nb As Nb As Nb As Nb As Nb As Nb As Nb As Nb As Nb As Nb As Nb As Nb", "substrate_atoms": 56, "positions_from_the_learned_potential_A": [[2.72, 8.12, 7.51], [-1.35, 4.06, 9.33], [2.71, 8.13, 11.26], [-1.36, 4.07, 13.19], [2.7, 8.12, 15.11], [-1.4, 4.05, 17.02], [-2.7, 2.75, 19.09], [-2.7, 5.41, 7.51], [-1.35, 6.77, 9.33], [-2.71, 5.42, 11.26], [-1.36, 6.78, 13.19], [-2.7, 5.41, 15.11], [-1.31, 6.8, 17.02], [-2.7, 5.47, 18.93], [0.01, 10.83, 7.51], [-4.06, 6.77, 9.33], [0.0, 10.84, 11.26], [1.36, 1.36, 13.19], [-5.4, 5.42, 15.11], [-4.04, 6.74, 17.01], [-0.0, 10.82, 18.93], [0.01, 2.7, 7.51], [1.36, 4.06, 9.33], [0.0, 2.71, 11.26], [1.36, 4.07, 13.19], [-0.0, 2.7, 15.12], [1.33, 4.11, 17.01], [0.01, 2.69, 18.78], [0.01, 5.41, 7.51], [1.36, 6.77, 9.33], [0.0, 5.42, 11.26], [1.36, 6.78, 13.19], [-0.01, 5.43, 15.11], [1.34, 6.81, 17.08], [-0.01, 5.38, 18.93], [0.01, 8.12, 7.51], [1.36, 9.48, 9.33], [0.0, 8.13, 11.26], [1.36, 9.49, 13.19], [0.01, 8.15, 15.11], [1.37, 9.46, 17.08], [-0.0, 8.1, 19.08], [-2.7, 8.12, 7.51], [-1.35, 9.48, 9.33], [-2.71, 8.13, 11.26], [4.07, 4.07, 13.19], [2.71, 2.72, 15.12], [4.08, 4.09, 17.02], [2.7, 2.74, 18.78], [2.72, 5.41, 7.51], [4.07, 6.77, 9.33], [2.71, 5.42, 11.26], [4.07, 6.78, 13.19], [2.69, 5.42, 15.11], [4.05, 6.75, 17.02], [2.72, 5.45, 18.93], [0.27, 4.88, 30.89], [-0.81, 7.04, 29.95], [0.81, 6.51, 27.95], [-1.35, 5.42, 26.96], [-0.81, 7.04, 25.0], [0.28, 4.88, 24.03], [1.91, 4.29, 22.08], [-0.31, 3.31, 21.13], [3.52, 3.79, 30.89], [2.44, 5.96, 29.95], [4.07, 5.42, 27.95], [1.9, 4.34, 26.96], [2.44, 5.97, 25.0], [3.52, 3.79, 24.04], [-0.29, 8.65, 22.08], [-2.4, 7.54, 21.13], [-0.81, 1.62, 30.89], [-1.9, 3.79, 29.95], [-0.27, 3.25, 27.95], [2.98, 7.59, 26.96], [-1.9, 3.8, 25.0], [-0.81, 1.63, 24.04], [0.81, 1.14, 22.08], [4.07, 5.43, 21.14], [-2.98, 5.96, 30.89], [1.36, 2.71, 29.95], [-2.44, 7.59, 27.95], [0.81, 1.09, 26.96], [1.36, 2.71, 25.01], [-2.98, 5.96, 24.03], [-1.35, 5.42, 22.09], [-3.61, 4.35, 21.04], [1.36, 8.13, 30.89], [0.27, 10.3, 29.95], [-3.52, 4.34, 27.95], [-0.27, 8.67, 26.96], [0.27, 10.3, 25.0], [1.36, 8.13, 24.02], [3.0, 7.62, 22.08], [0.91, 6.5, 21.03]], "relaxed_positions_A": [[2.72, 8.12, 7.51], [-1.35, 4.06, 9.33], [2.71, 8.13, 11.26], [-1.36, 4.07, 13.19], [2.7, 8.12, 15.09], [-1.38, 4.05, 17.03], [-2.73, 2.72, 19.02], [-2.7, 5.41, 7.51], [-1.35, 6.77, 9.33], [-2.71, 5.42, 11.26], [-1.36, 6.78, 13.19], [-2.7, 5.42, 15.1], [-1.33, 6.79, 17.03], [-2.69, 5.43, 18.91], [0.01, 10.83, 7.51], [-4.06, 6.77, 9.33], [0.0, 10.84, 11.26], [1.36, 1.36, 13.19], [-5.41, 5.42, 15.1], [-4.04, 6.75, 17.01], [-0.02, 10.83, 18.88], [0.01, 2.7, 7.51], [1.36, 4.06, 9.33], [0.0, 2.71, 11.26], [1.36, 4.07, 13.19], [0.0, 2.7, 15.1], [1.33, 4.09, 17.01], [0.02, 2.69, 18.79], [0.01, 5.41, 7.51], [1.36, 6.77, 9.33], [0.0, 5.42, 11.26], [1.36, 6.78, 13.19], [-0.01, 5.42, 15.1], [1.34, 6.79, 17.07], [-0.02, 5.41, 18.91], [0.01, 8.12, 7.51], [1.36, 9.48, 9.33], [0.0, 8.13, 11.26], [1.36, 9.49, 13.19], [0.01, 8.14, 15.09], [1.37, 9.47, 17.07], [0.02, 8.12, 19.01], [-2.7, 8.12, 7.51], [-1.35, 9.48, 9.33], [-2.71, 8.13, 11.26], [4.07, 4.07, 13.19], [2.71, 2.72, 15.1], [4.08, 4.08, 17.02], [2.69, 2.73, 18.79], [2.72, 5.41, 7.51], [4.07, 6.77, 9.33], [2.71, 5.42, 11.26], [4.07, 6.78, 13.19], [2.7, 5.42, 15.1], [4.05, 6.76, 17.02], [2.73, 5.43, 18.89], [0.27, 4.88, 31.0], [-0.81, 7.05, 30.05], [0.81, 6.51, 28.05], [-1.35, 5.43, 27.07], [-0.81, 7.05, 25.1], [0.28, 4.89, 24.11], [1.91, 4.29, 22.13], [-0.32, 3.31, 21.14], [3.52, 3.79, 31.0], [2.44, 5.96, 30.05], [4.07, 5.42, 28.05], [1.9, 4.34, 27.07], [2.44, 5.97, 25.1], [3.52, 3.8, 24.13], [-0.29, 8.65, 22.14], [-2.39, 7.54, 21.14], [-0.81, 1.63, 31.0], [-1.9, 3.79, 30.05], [-0.27, 3.26, 28.05], [2.98, 7.59, 27.07], [-1.89, 3.8, 25.1], [-0.81, 1.63, 24.13], [0.81, 1.14, 22.13], [4.07, 5.43, 21.13], [-2.98, 5.96, 31.0], [1.36, 2.71, 30.05], [-2.44, 7.59, 28.05], [0.81, 1.09, 27.07], [1.36, 2.72, 25.1], [-2.99, 5.96, 24.11], [-1.35, 5.42, 22.14], [-3.6, 4.34, 21.07], [1.36, 8.13, 31.0], [0.27, 10.3, 30.05], [-3.52, 4.34, 28.05], [-0.27, 8.68, 27.07], [0.28, 10.3, 25.1], [1.36, 8.14, 24.11], [3.0, 7.62, 22.14], [0.89, 6.51, 21.07]], "largest_force_eV_per_A": 0.055}, "notes_on_the_results": {"warnings": ["Alone, the slab of NbAs has rearranged, moving an atom of Nb by 2.1 Å. Its bare levels are that slab's, and the work is measured against it.", "The new slab is one more start, and not a search of the face's reconstructions, and the second joined cell is one more placing. A lower joined cell would have a higher work, and could have another line-up and dipole. The comparison with measurements had each search's own bare slabs and joined cell, so it doesn't test a work that is found this way."]}, "run_times": ["structure search with the learned potential PET-MAD and D3 (96 atoms): 137 s on 16 vCPUs (AMD EPYC).", "r²SCAN+rVV10 relaxation of a slab in our DFT code, 3 runs (40 to 96 atoms): 37 to 146 s each on 16 vCPUs (AMD EPYC).", "r²SCAN+rVV10 single point of a slab in our DFT code, 3 runs (40 to 96 atoms): 19 to 200 s each on 16 vCPUs (AMD EPYC, Intel Xeon).", "r²SCAN+rVV10 single point of a slab in our DFT code, 3 runs (56 to 96 atoms): 29 to 216 s each on 16 vCPUs (AMD EPYC).", "r²SCAN+rVV10 single point of a slab in our DFT code, 2 runs (40 atoms): 68 to 155 s each on 8 vCPUs (AMD EPYC, Intel Xeon).", "r²SCAN+rVV10 relaxation of a slab in our DFT code (40 atoms): 90 s on 8 vCPUs (AMD EPYC).", "search of a film's placings with the learned potential PET-MAD and D3 (96 atoms): 39 s on 16 vCPUs (Intel Xeon).", "r²SCAN+rVV10 relaxation of a slab in our DFT code (96 atoms): 451 s on 16 vCPUs (Intel Xeon)."]}